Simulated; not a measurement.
{"formula": "Sr2SiTe2Se2", "space_group": "P2_1/m", "property": "dielectric response", "method": {"name": "r²SCAN perturbation theory for the field, and r²SCAN+rVV10 finite displacements for the vibrations, at 0 K", "program": "dft", "known_error": "In our tests against measurements, in r²SCAN, electronic permittivities of main-group and closed-shell compounds were typically 4% too high (65 crystals), and static ones under 20 were 4% off (85, mostly measured at room temperature)."}, "notes": ["In our tests on crystals that have gaps under 1.5 eV and no Pb or Bi, the electronic permittivity was up to 40% off.", "The indices and the reflectance, at normal incidence, hold well below the gap and above the vibrations, and the polarisability is by Clausius and Mossotti's relation. A single permittivity is a mean over directions, and the single index and the reflectance follow from the mean electronic permittivity. The principal indices are listed lowest first, and the birefringence is their spread.", "Tensors have x along a and y in the plane of a and b, and a Born tensor is that of the atom at its site's listed position, with a row for each direction of the field. An element's sites are numbered in the structure's order.", "The listed frequencies are harmonic, at Γ and transverse, with each degenerate set given once. Stability away from Γ wasn't calculated.", "The values leave out spin–orbit coupling.", "The remaining notes are on the crystal's structure and ground state.", "The gap in r²SCAN+rVV10 is typically 20 to 30% too narrow, by our tests."], "structure": {"cell": {"a": 7.269, "b": 7.02, "c": 8.689, "beta": 107.37}, "sites": [["Sr", "2e", 0.2194, 0.25, 0.0527], ["Sr", "2e", 0.2267, 0.25, 0.5581], ["Si", "2e", 0.7797, 0.25, 0.6942], ["Te", "2e", 0.6016, 0.25, 0.9002], ["Te", "2e", 0.6013, 0.25, 0.4008], ["Se", "4f", 0.0119, 0.4998, 0.2525]], "relaxed_in": "r²SCAN+rVV10", "starting_structure": "a calculated one, made by putting other elements into a structure from the Materials Project or the Crystallography Open Database and relaxing it with the learned potential PET-OMat"}, "values": {"static_permittivity": 19.1, "electronic_permittivity": 6.07, "ionic_permittivity": 13.0, "refractive_index": 2.46, "principal_refractive_indices": [2.426, 2.433, 2.529], "birefringence": 0.103, "reflectance_below_the_gap": 0.179, "electronic_polarisability_Å3_per_formula_unit": 31.7, "static_permittivity_tensor": [[11.3, 0, 0.4], [0, 34.8, 0], [0.4, 0, 11.2]], "electronic_permittivity_tensor": [[5.93, 0, -0.14], [0, 5.92, 0], [-0.14, 0, 6.36]], "born_charges_e": [{"site": "Sr1", "mean": 2.81, "tensor": [[2.57, 0, 0.3], [0, 2.66, 0], [0.04, 0, 3.19]]}, {"site": "Sr2", "mean": 2.43, "tensor": [[2.74, 0, -0.23], [0, 2.56, 0], [0.02, 0, 1.98]]}, {"site": "Si", "mean": 2.37, "tensor": [[2.33, 0, -0.22], [0, 1.88, 0], [-0.19, 0, 2.9]]}, {"site": "Te1", "mean": -2.03, "tensor": [[-2.51, 0, 0.59], [0, -1.51, 0], [0.85, 0, -2.06]]}, {"site": "Te2", "mean": -1.89, "tensor": [[-1.59, 0, -0.36], [0, -1.46, 0], [-0.65, 0, -2.62]]}, {"site": "Se", "mean": -1.84, "tensor": [[-1.77, -0.05, -0.04], [-0.14, -2.07, -0.08], [-0.03, -0.01, -1.69]]}], "infrared_active_frequencies_cm-1": [25, 45, 69, 70, 77, 101, 105, 106, 106, 108, 122, 133, 147, 161, 202, 378, 403, 408], "permittivity_that_each_adds": [8.5, 0.12, 0.03, 0.02, 0.38, 0.59, 0.3, 1.02, 0.0, 0.41, 0.58, 0.33, 0.23, 0.05, 0.06, 0.22, 0.09, 0.11], "other_optical_frequencies_cm-1": [41, 49, 54, 63, 69, 72, 80, 84, 90, 94, 101, 108, 114, 119, 129, 150, 159, 202, 370, 406, 409], "highest_polar_longitudinal_frequency_cm-1": 419}, "ground_state": {"method": "r²SCAN+rVV10", "program": "dft", "energy_above_hull_meV_per_atom": 0, "magnetic_order": "none"}, "notes_on_the_results": {"notes": ["Of the 13.0 that the ions add to the mean permittivity, 8.50 comes from the vibration at 25 cm⁻¹ (kinetic energy 50% Te, 32% Sr and 19% Se). The polar vibrations' mean frequency, weighted by what each adds and taken over inverse squares, is 31 cm⁻¹.", "The lowest optical vibration's kinetic energy is 50% Te, 32% Sr and 19% Se, and the highest one's 84% Si and 14% Se.", "The structure's symmetry forbids piezoelectricity."]}, "run_times": {"this_property": ["r²SCAN+rVV10 finite-difference Γ-point phonons with their ground state (14 atoms, 36 k-points): 3.3 min on 16 vCPUs (Intel Xeon).", "r²SCAN DFPT permittivity and Born charges with their ground state (14 atoms, 36 k-points, 100-point k-mesh for the density and further k-points of its own for the field's response): 3.2 min on 16 vCPUs (Intel Xeon).", "Together these used 1.7 vCPU-hours."]}}